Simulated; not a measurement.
{"film": "amorphous In–Al–Zn oxide (In:Al:Zn = 3:1:2)", "defect": "an oxygen vacancy", "series": "Oxygen vacancies in amorphous In–Al–Zn oxide (In:Al:Zn = 3:1:2), from site to site", "method": "Plane-wave PAW DFT in our DFT code, at the one k-point (¼, ¼, ¼) and at the film's own fixed lattice. r²SCAN found the structures, with the middle of a smooth cutoff at 330 eV in the searches and then at 540 eV. HSE06, DD-PBE0 and HISS are single points at those structures, at 510 eV. DD-PBE0 has 1/ε∞ = 0.274 of exact exchange, by the film's calculated ε∞, and HISS is a double range-separated hybrid. An even number of electrons was relaxed without spin, and then tested for a lower magnetic state in r²SCAN, but in the hybrids only at saddles with a narrow gap. \"HSE06, relaxed\" is no single point, but has each structure converged again in HSE06. At each charge DFT relaxed starting structures about the site, and for a full shell that stayed there a learned potential proposed more. The lowest form at the site was taken, which needn't be the lowest in the cell. Where hops were searched, it then settled, step by step, into any lower minimum that it reaches with its electrons kept, either over less than 0.2 eV or, if that minimum is no hop away, by a way no higher than its lowest hop. Values are for the settled form unless they say otherwise. A vacancy lies at that O site of the perfect film which is left over when all O are matched to those by the least movement, so it can move while trapped electrons stay on some of the same metals. An ionised one often settles at another site, and its main level then includes that move. Annealing, which wasn't done, would let an ionised one find lower sites and the glass close up further about it, and so raise its levels. Where no other start held two electrons, some moved metals or an O by 1 to 3 Å to make room for them, and how fast such a form arises is unknown. A formation energy has the Fermi level at the conduction edge, counts O from ½O₂ and H from ½H₂ at rest, and has Kumagai and Oba's correction for a charge's images. A level (q/q′) is the Fermi level at which those charges tie. Levels are counted from the same method's conduction edge in the perfect cell, with its atoms at rest, so a negative one is in the gap and a positive one in the band. That edge is at Γ, from a 2×2×2 mesh. Electrons that spread over more than a quarter of the atoms are the band's, and give no value. Atoms' shares and charges, lengths and harmonic wavenumbers are r²SCAN's. A free energy adds the ideal gas and three modes for each atom that comes or goes, and no other change in the film's vibrations or edges. To see whether the glass itself had relaxed, each full shell's form was undone, with any missing O put back in the best of up to 25 holes. A form one hop away wasn't, and may include such a gain. It's the end of one of the lowest few hops, and others may end lower. A metal counts as bonded to O and to H within 2.65 and 2.45 Å for In, 2.35 and 2.2 Å for Al and 2.5 and 2.25 Å for Zn. A bond to O is broken or made if it passes that by 0.15 Å on both sides. Coordinates are in Å from the O, the vacant site, the H or the middle of two H.", "film's_making": "The film is modelled by 6 cubic and periodic cells of 154 atoms, with no surface and no hydrogen of their own. They're fully oxidised (In at +3, Al at +3, Zn at +2), so no cation dopes them, and they have no carriers. A learned potential cooled each from a melt, at 30 K/ps from 1,900 to 700 K, at no pressure. Its cations began mixed at random, and cells so small can't show whether they would separate. r²SCAN relaxed the cells to zero pressure, though a cube keeps a shear stress, mostly of 1 to 2 GPa, and aged them: it put a vacancy (neutral, and +2) or a proton at each O, or a hydride beside each metal atom, relaxed, undid that and relaxed again, and kept forms that were over 0.04 eV lower with no O–O or metal–metal bond. A wider search can still find lower ones. A sputtered or ALD film isn't made so, and its structure may differ.", "known_errors": "A random sample of defects was repeated, across some tens of amorphous oxides of In or Sn with various other cations. At the same structures, 34 r²SCAN levels differed in VASP by 0.03 eV, and 70 formation energies by 0.05 (root mean squares; 2 and 4% of the gap). From each method's conduction edge, 136 levels lay on average 0.53 eV higher in r²SCAN than in the RPA with G₀W₀'s edge, and 0.38 higher in HSE06 (20 and 14% of G₀W₀'s gap). DD-PBE0's and HISS's differed from the RPA's by 2 and 4% of it (root mean squares), though their gaps are 19 and 23% wider. None of those was a one-electron level, or that of a hydroxyl's own search. The following tests are of the same methods in amorphous In–Ga–Zn oxides, and not in this film. At 34 sites r²SCAN's search was repeated with twice the effort and another seed. Of their 60 forms, 49 kept their energy within 0.05 eV. Seven came out lower, by up to 0.4 eV (about 30% of r²SCAN's gap), and four higher, by up to 0.75. Forms in five compositions were relaxed again in cells eight times as large, in r²SCAN at the lower cutoff and with no new search. Some bare vacancies then gave their electrons to the band, and fell by 0.4 to 1.5 eV (30% of r²SCAN's gap or more), so the small cell can hold forms that a film wouldn't. They were all three neutral ones whose filled level lay within 0.3 eV of the conduction edge, three of 13 from there to 0.7, and seven of nine at +1 within 0.6, but none of 13 deeper forms. With electrons kept at the defect, 39 levels moved by 0.05 eV (root mean square; 4% of that gap), and 81 formation energies by 0.06, but 20 others, in which more than five atoms move over 0.5 Å, by 0.18 (15%). Where the ionised vacancy barely stays at its site, how far it settles depends on the search. ", "lab_check": "Nothing that this method gives for defects in this film has been checked against measurements. Against six measured amorphous oxides with Sn or Mg, HSE06's gaps were on average 31% too narrow, and HISS's and DD-PBE0's 12 and 15% off (root mean squares). What follows is of the same method in oxides of In, Ga and Zn alone. We found no measured thermodynamic level or formation energy of this defect in an amorphous film, so those and their trends with composition are unchecked. In crystalline ZnO, each method makes the vacancy deep, with no stable +1 charge, as is observed. Its filled level's depth there was 32% (1.0 eV) less than its absorption peak's energy in HSE06, which misses our bar of 0.8 eV, and 9 to 11% less in DD-PBE0 and HISS. With no bar set, 53 neutral vacancies' filled levels in amorphous InGaZnO₄ were compared with the mean optical depths of states in two sorts of transistor, which were put down to vacancies only by comparison with DFT. On average HSE06's were 17 and 31% too shallow, DD-PBE0's 36 and 13% too deep, and HISS's within 15%. HSE06's gap of amorphous InGaZnO₄ is 21% under measured ones, and DD-PBE0's and HISS's are 8 to 9% over.", "cell": {"atoms": "In33 Al11 Zn22 O88", "side_Å": 12.61, "film's_density_g/cm³": 5.88}, "site": "cell 5, site 128 (In3), an O that was chosen at random, apart from its cell's others", "that_O_in_the_perfect_film": {"its_metals_(and_how_many_O_each_has)": "In at 2.06 Å (4 O), In at 2.06 Å (5 O), In at 2.14 Å (6 O)", "Bader_charge_e": -1.28, "electron's_potential_energy_over_the_mean_at_O_eV": 0.35, "atoms_within_3.5_Å_xyz": "O 0.00 0.00 0.00; In 0.99 1.22 1.33; In -0.65 -1.89 0.51; In -0.34 0.89 -1.92; O 1.78 1.21 -1.96; O -1.20 2.54 -0.90; O -2.11 -1.78 -1.10; O 0.23 -0.99 -2.82; O -0.05 0.44 3.03; O 1.00 -2.22 1.88; O 2.72 0.28 1.74; O -1.81 -1.53 2.24; O -2.63 1.14 1.77; Al -1.79 0.12 2.91; Zn 2.78 -1.67 1.17; O 0.05 3.00 1.74"}, "cell's_gap_eV": {"r²SCAN": 1.46, "HSE06": 2.54, "DD-PBE0": 3.46, "HISS": 3.43, "HSE06, relaxed": 2.64}, "calculated_static_permittivity_in_the_correction": 13.8, "charges": [{"charge": "+2", "starting_structures": "29, of which 1 went to another place or bonding", "film's_change": {"furthest_move": "O by 1.00 Å", "move_over_0.5_Å": "1 O and 1 Zn", "bonds_broken": "1 In–O and 2 Zn–O", "bonds_made": "1 In–O and 1 Zn–O"}, "atoms_within_3.5_Å_xyz": "O 1.50 1.12 -1.01; In 1.20 1.49 1.08; In -0.74 -2.12 0.63; In -0.27 1.14 -2.19; O -1.24 2.36 -0.80; O -1.96 -1.72 -1.00; O -0.01 0.47 2.80; O 0.27 -0.84 -2.79; O 0.96 -2.22 1.81; O 2.69 0.28 1.75; O -2.63 1.10 1.70; O -1.79 -1.56 2.33; Al -1.76 0.13 2.87; Zn 2.80 -1.68 1.17", "formation_energy_eV": {"r²SCAN": 3.18, "HSE06": 3.44, "DD-PBE0": 4.3, "HISS": 4.61, "HSE06, relaxed": 3.55}, "of_which_the_images'_correction_in_r²SCAN_eV": 0.43, "a_lower_form_one_hop_away": {"hop": "the vacancy moves", "barrier_in_r²SCAN_eV": 0.23, "formation_energy_eV": {"r²SCAN": 2.66, "HSE06": 2.77, "DD-PBE0": 3.6, "HISS": 3.73, "HSE06, relaxed": 2.88}}}, {"charge": "+1", "starting_structures": "3, of which 3 gave electrons to the conduction band", "no_form": "r²SCAN found none here, and the hybrids weren't tried."}, {"charge": "0", "starting_structures": "28", "trapped_electrons": {"of_the_highest_filled_level": "In with 4 O has 21% (and gains 0.61 e), In with 4 O has 16% (and gains 0.43 e)", "closest_of_those_metals": "In–In at 3.07 Å, against 3.61 in the perfect film"}, "film's_change": {"furthest_move": "Zn by 0.71 Å", "move_over_0.5_Å": "1 Zn and 1 O", "bonds_broken": "1 Zn–O", "bonds_made": "1 In–O and 1 Zn–O"}, "atoms_within_3.5_Å_xyz": "In 0.88 0.97 0.90; In -0.54 -1.72 0.48; O 1.65 1.05 -1.36; In -0.31 1.10 -2.24; O -1.25 2.37 -0.89; O -2.09 -1.70 -1.13; O -0.03 0.42 2.95; O 0.21 -0.90 -2.85; O 2.66 0.26 1.72; O 1.05 -2.28 1.95; O -1.78 -1.54 2.22; O 0.13 2.89 1.58; O -2.62 1.11 1.74; Al -1.77 0.10 2.89; Zn 2.80 -1.71 1.21", "trapped_electrons'_Kohn–Sham_level_eV": {"r²SCAN": -0.42, "HSE06": -0.9, "DD-PBE0": -1.7, "HISS": -1.3, "HSE06, relaxed": -1.1}, "formation_energy_eV": {"r²SCAN": 3.28, "HSE06": 3.15, "DD-PBE0": 3.23, "HISS": 3.72, "HSE06, relaxed": 3.16}}], "level_(+2/0)_from_the_conduction_edge_eV": {"r²SCAN": 0.05, "HSE06": -0.15, "DD-PBE0": -0.54, "HISS": -0.44, "HSE06, relaxed": -0.19}, "that_level_with_the_lower_forms_one_hop_away_eV": {"r²SCAN": 0.31, "HSE06": 0.19, "DD-PBE0": -0.18, "HISS": 0.0, "HSE06, relaxed": 0.14}, "stable_charge_at_the_conduction_edge,_before_any_hop": {"r²SCAN": "+2", "HSE06": "0", "DD-PBE0": "0", "HISS": "0", "HSE06, relaxed": "0"}, "those_methods_agree_on_it": false, "notes": ["In HSE06 and relaxed HSE06, the other charge is the stable one after that hop."], "note_on_the_runs": "A run of rough relaxations has up to four, with the time of all and the steps of the longest.", "run_times": ["rough r²SCAN relaxations of a search, in our DFT code, 22 runs (153 to 154 atoms): 77 to 955 s each on 4 vCPUs (AMD EPYC, Intel Xeon).", "relaxations with a learned potential, and not DFT, 2 runs (153 atoms): 6 to 7 s each on one shared H100.", "r²SCAN relaxation and single point, in our DFT code, 3 runs (153 to 154 atoms): 287 to 344 s each on 8 vCPUs (Intel Xeon).", "single points in HSE06, DD-PBE0, HISS, with the search for lower states, in our DFT code, 3 runs (153 to 154 atoms): 39 to 62 s each on one H100.", "HSE06 relaxation and single point, in our DFT code, 3 runs (153 to 154 atoms): 26 to 35 s each on one H100.", "the molecule O₂ in each method, in our DFT code (2 atoms): 195 s on 8 vCPUs (AMD EPYC).", "r²SCAN force constants by finite differences, in our DFT code (154 atoms): 400 s on 8 vCPUs (Intel Xeon).", "single points in r²SCAN, HSE06, DD-PBE0, HISS, with the search for lower states, in our DFT code (154 atoms): 115 s on one H100.", "single points in HSE06, with the search for lower states, in our DFT code (154 atoms): 33 s on one H100."]}